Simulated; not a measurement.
{"material": "amorphous Mg₀.₆B₀.₄O₁.₂ on Si", "family": "amorphous insulators on silicon, germanium and other cubic channels", "design": {"channel": "Si", "host": "Mg", "guest": "B", "share": 0.4, "nitrogen": 0}, "what": "band alignment of amorphous Mg₀.₆B₀.₄O₁.₂ and Si(001), as the mean of 10 stacks", "method": "A stack is periodic, with two abrupt interfaces on Si(001), and has no native oxide, interlayer, hydrogen or fixed charge. The insulator has just enough extra anions to take the electrons of the faces' cut bonds. The insulator was melted and quenched between the faces by the learned potential PET-MAD, with every mass set to 25 u, under restraints that keep the channel whole, its back bonds free of anions, the anions apart and the film unpolarised. Then r²SCAN relaxed it for up to about eight steps at one k-point, with the channel's inner planes held, and lined up the two sides by the potentials at their atoms. The insulator's edges are medians over 6 cells of the glass alone, which PET-MAD quenched and r²SCAN relaxed. They are from PBE0 with 1/ε∞ of exact exchange, in one snapshot of PET-MAD's zero-point and 300 K vibrations. The channel's edges are HSE06's at r²SCAN's lattice, with the valence edge raised as spin–orbit coupling raises r²SCAN's. The code is our DFT code, but for the channel's lattice and spin–orbit shift and the glass's ε∞, which are VASP's. The optical permittivity is from r²SCAN in VASP.", "check_against_measurements": {"summary": "This method failed its check, against internal photoemission from one group on 12 channels and photoemission from seven groups on silicon. Between channels, a change in the insulator's conduction edge over the channel's valence edge was 0.68 eV off (root mean square), where 0.5 was allowed and predicting no change gives 0.70. A change of insulator was 0.69 eV off for electrons, against 0.64, and 0.87 for holes, against 0.92. Without silica, both were about twice as far off as predicting no change. Against internal photoemission, the conduction edges of insulators other than silica lay 0.5 eV too low on silicon, on average, and 0.5 eV too high on germanium. Barriers for holes were 0.7 eV too high on average, and Al₂O₃'s and HfO₂'s on silicon 0.9 to 2.3 eV too high. Nine of the alloy channels weren't compared, SiGe among them. The channel's gap, which the barrier for electrons subtracts, is unchecked, as are the density, the permittivity and the bonds.", "properties": {}}, "caveats": ["The potential feels no long-range field, and it sets where the ions near the interface end up, and so the interface's dipole. Melting eight pairs again in r²SCAN moved their mean barriers by up to 0.7 eV, and the standard errors leave that out.", "A stack has a gap if r²SCAN gives it over 0.3 eV at its one k-point. The others are averaged in, and the mean is unsound if they are the majority.", "By our own rule, a cell is partly crystallised if its cations' strongest Bragg peak is over half a perfect crystal's. Glassy ones have 0.15 to 0.4 of it, and some lie between.", "The hybrid's gaps of these glasses can miss those of real films by about 2 eV either way. Silica's is 9.9 eV against a measured 8.9 (Afanas'ev and Stesmans, 2000)."], "against_photoemission": "This very pair wasn't compared. In the check's MgO on Si, the insulator's conduction edge over the channel's valence edge is 0.80 eV below one group's measured value, and the barrier for holes is 0.31 eV above what follows from that group's gap of the insulator. This design may miss by another amount.", "percent_of_stacks_with_a_gap": 100.0, "channel_gap_ev": 1.117, "values": {"electron_barrier_ev": 1.931, "hole_barrier_ev": 4.452, "insulator_gap_ev": 7.5, "density_g_cm3": 2.448, "optical_permittivity": 2.427}, "standard_errors_of_sampling": {"electron_barrier_ev": 0.161, "hole_barrier_ev": 0.195, "insulator_gap_ev": 0.094, "density_g_cm3": 0.036, "optical_permittivity": 0.03}, "standard_deviation_between_stacks_ev": 0.491, "with_the_glass_edges_from": {"r2scan": {"electron_barrier_ev": 0.992, "hole_barrier_ev": 2.214}, "hse06": {"electron_barrier_ev": 1.248, "hole_barrier_ev": 3.056}, "dielectric_dependent_pbe0_at_rest": {"electron_barrier_ev": 2.066, "hole_barrier_ev": 4.567}}, "partly_crystallised_but_counted_with_the_rest": {"stacks": "0 of 10", "cells_of_the_glass": "0 of 6"}, "definitions": "The barrier for holes is the channel's valence edge less the insulator's, and that for electrons is the insulator's conduction edge less the channel's. By our own rule, the glass's valence edge passes over one filled level for every 20 anions, which in oxides usually puts it 0.2 to 0.7 eV under the highest, and with nitrogen can put it further. Its conduction edge passes over up to as many empty levels that are spread over fewer than ten atoms.", "run_times": ["r²SCAN and HSE06 on the channel's crystal in our DFT code (8 atoms): 26 s on 16 vCPUs (Intel Xeon).", "melt, quench and vibrations of the glass with PET-MAD, 6 runs (132 atoms): 3,853 to 4,611 s each on 4 vCPUs (AMD EPYC).", "r²SCAN relaxation of the glass in our DFT code, 6 runs (132 atoms): 146 to 517 s each on 16 vCPUs (AMD EPYC, Intel Xeon).", "levels of the glass in our DFT code, once with HSE06 and twice with dielectric-dependent PBE0, 6 runs (132 atoms): 343 to 592 s each on 16 vCPUs (Intel Xeon).", "melt and quench of the insulator on the channel with PET-MAD, 10 runs (247 atoms): 493 to 1,513 s each on 16 vCPUs (AMD EPYC, Intel Xeon).", "r²SCAN relaxation of the stack in our DFT code, 10 runs (247 atoms): 98 to 249 s each on 16 vCPUs (AMD EPYC, Intel Xeon)."]}